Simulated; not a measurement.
{"material": "amorphous SiO₂/largely crystalline HfO₂ with an oxide layer of 75% Li and 25% Y", "family": "dipole layers between amorphous silica and largely crystalline hafnia", "design": {"dopant": "Y", "codopant": "Li", "share": 75}, "added_cations_1e14_per_cm2": {"Li": 5.44, "Y": 1.81}, "method": "Learned potentials made this structure. NEP89 quenched the two films, and PET-MAD relaxed them, and then, with every mass set to 25 u, melted the middle of the stack at 5000 K, held it at 3200 K for 4.5 ps, cooled it to 1400 K in 9 ps and then to 100 K, and relaxed it. r²SCAN at 500 eV (PAW, Γ point, dipole correction) then relaxed it for up to 12 steps, towards 0.12 eV/Å. Atoms tagged 0 stayed where the potentials put them, and those tagged 2 moved as one body. The undoped stacks' and crystalline oxides' values were calculated beforehand in the DFT code, with the same PAW files. A threshold shift is the vacuum step of a blank, which is the same stack with a layer of HfO₂, less this stack's.", "check_against_measurements": "This method missed its check: for six elements, differences between mean shifts were 0.32 V off, where 0.25 was allowed and predicting no change gives 0.44. That supports a large change's direction, and not its size. The other quantities are unchecked. No measured shift was compared for Li. Measured with Y alone, in other stacks: −0.14 V for 0.1 nm of its oxide, and −0.22 V for 0.7 nm (Zheng et al., IEEE Transactions on Electron Devices, 2022).", "limits": "There is no silicon channel, gate metal or fixed charge, and the layer was put at the interface by hand. The potentials have no explicit long-range electrostatics. PET-MAD's energies favour large dipoles more than r²SCAN's do, so it probably exaggerates differences between layers. The slab's free faces can set its gap. The melt's height is fixed by an assumed volume for each oxide, which the added thickness mostly repeats.", "note": "This is one small glass. Its step scatters from glass to glass by 0.6 to 1.2 V, depending on the layer, so only the mean of many is a prediction. A state's shares are as the DFT code divides it among the atoms, and another division would give other shares.", "zero_of_the_shifts": "The blank only adds HfO₂ to HfO₂, which should shift nothing, yet its vacuum step lies 0.26 ± 0.05 V from that of the stack with no layer, for an unknown cause. So the zero of these shifts is unsure by about that much, and those from the blank were mostly more negative than the measured ones.", "threshold_shift_of_all_cells_V": {"mean": -0.751, "standard_error": 0.082, "cells": 127, "mean_from_the_stack_with_no_layer": -0.49}, "r2SCAN": {"vacuum_step_hafnia_less_silica_eV": -0.798, "slab_gap_eV": 3.668, "highest_filled_state_shares": {"O": 0.94, "Si": 0.04, "Hf": 0.0, "Li": 0.01, "Y": 0.0}, "lowest_empty_state_shares": {"O": 0.51, "Si": 0.03, "Hf": 0.34, "Li": 0.05, "Y": 0.06}, "threshold_shift_V": -0.751, "largest_force_left_eV_per_angstrom": 0.188, "dopants": {"Li": {"effective_coordination_number": 2.95, "oxygen_bond_angstrom": 1.946, "share_of_its_oxygens_on_Si": 0.5, "share_of_its_oxygens_on_Hf": 0.56}, "Y": {"effective_coordination_number": 5.48, "oxygen_bond_angstrom": 2.3, "share_of_its_oxygens_on_Si": 0.67, "share_of_its_oxygens_on_Hf": 0.42}}, "Si_O_Si_bridges": 40, "oxygens_on_one_Si": 16, "O_O_bonds": 0}, "structure_from_the_learned_potentials": {"cell_angstrom": [10.5, 10.5, 28.0], "elements": "O O Si O O O O O O O Si O O O Si Si O O Si Si O O Si Si O O Si O Si Si O Si Si Si Si Si O Si Si O Si O Si O O O O O Si O O O O O O Si O O O O O O O Si O O Si O O O O O Hf O O Hf O O O O O Hf Hf Hf O Hf O O O O Hf O O O Hf O O Hf Hf O O O O O O O Hf O O O Hf Hf Hf O O O O O O O O Hf O O O Hf Hf Hf O Hf O Hf O O Hf O O O O Hf Hf Hf O O Li Li O Li Li Y O Li O O Y O O Li", "tags": "01011101001011010000100101111100011100000000010100001111011111011111100021121221221111222221221111221121121221112112212122112112122221121122122111111111111111", "positions_angstrom": [[8.918, 8.432, 8.559], [2.976, 0.856, 12.151], [9.775, 1.052, 7.325], [7.442, 9.673, 10.239], [6.766, 3.6, 13.636], [5.249, 0.147, 11.121], [4.837, 8.443, 8.157], [5.728, 7.024, 15.212], [6.283, 1.078, 8.773], [0.777, 1.049, 6.738], [6.401, 6.037, 10.941], [5.702, 6.305, 5.728], [0.601, 0.19, 11.128], [5.116, 6.816, 10.216], [7.134, 6.383, 6.601], [2.755, 2.217, 13.05], [3.78, 4.45, 5.474], [2.109, 9.531, 5.613], [1.842, 8.138, 6.454], [5.511, 2.351, 8.127], [5.837, 9.435, 14.957], [2.535, 3.349, 7.427], [4.111, 5.93, 6.124], [9.336, 3.968, 10.575], [6.579, 3.515, 7.904], [9.094, 2.593, 14.955], [0.369, 1.41, 10.151], [6.291, 4.508, 10.675], [6.779, 8.297, 15.576], [8.361, 8.367, 10.06], [4.159, 5.885, 7.748], [8.142, 3.76, 7.626], [2.794, 3.078, 8.996], [1.621, 4.429, 11.285], [1.96, 5.764, 13.914], [10.34, 9.621, 12.061], [8.94, 2.442, 7.026], [2.239, 0.499, 6.311], [9.228, 8.556, 6.968], [8.087, 7.658, 6.199], [5.133, 6.892, 8.591], [8.111, 5.044, 6.601], [3.501, 2.99, 6.163], [4.367, 2.756, 9.196], [4.866, 2.257, 6.653], [9.856, 2.442, 10.945], [2.849, 6.98, 5.805], [8.61, 4.243, 11.998], [3.508, 9.333, 8.486], [3.264, 0.193, 7.592], [6.653, 6.576, 8.143], [2.259, 8.384, 8.023], [9.638, 8.507, 11.073], [0.858, 8.686, 12.861], [0.724, 6.551, 14.609], [3.794, 10.123, 11.522], [0.204, 7.961, 6.511], [2.597, 4.353, 10.003], [7.205, 1.673, 11.233], [7.706, 6.961, 10.49], [3.887, 8.962, 12.659], [2.148, 1.698, 14.508], [8.663, 4.085, 9.137], [6.574, 0.534, 10.308], [3.24, 9.6, 10.063], [0.18, 4.865, 10.614], [7.6, 4.899, 13.163], [1.732, 1.986, 9.537], [1.844, 5.723, 12.254], [9.102, 10.183, 6.716], [2.8, 1.732, 5.38], [9.939, 0.973, 8.945], [0.03, 8.299, 22.193], [4.047, 7.993, 17.509], [7.182, 2.296, 16.982], [7.03, 3.051, 22.195], [7.095, 5.282, 17.019], [1.783, 4.344, 22.567], [3.53, 1.576, 20.806], [2.444, 2.846, 17.737], [0.028, 9.55, 20.609], [3.53, 3.05, 22.193], [3.512, 9.757, 18.483], [0.065, 9.438, 18.472], [3.457, 6.327, 14.146], [10.218, 4.32, 15.182], [8.78, 1.905, 22.62], [3.53, 6.827, 20.808], [7.031, 6.826, 20.807], [8.778, 9.594, 22.567], [8.78, 5.714, 21.095], [8.902, 2.971, 18.706], [0.031, 6.828, 20.804], [1.779, 1.903, 22.618], [1.886, 1.416, 16.462], [5.21, 3.05, 18.46], [8.98, 0.323, 18.686], [10.48, 4.274, 18.505], [3.53, 8.3, 22.195], [5.28, 1.904, 22.619], [0.155, 0.151, 16.559], [9.39, 10.378, 13.137], [0.03, 1.577, 20.807], [3.491, 0.378, 16.819], [0.158, 2.923, 16.877], [5.281, 7.154, 22.619], [4.088, 8.265, 14.461], [7.029, 9.549, 20.611], [0.029, 4.301, 20.613], [4.046, 3.133, 13.027], [8.743, 6.936, 17.392], [9.049, 1.65, 17.156], [7.031, 8.299, 22.194], [1.706, 0.304, 18.914], [10.145, 5.409, 16.85], [5.276, 4.344, 22.568], [8.777, 4.346, 22.569], [2.395, 8.445, 15.547], [7.03, 1.577, 20.808], [1.861, 8.297, 18.677], [8.782, 7.153, 22.62], [5.28, 0.463, 21.094], [1.723, 5.415, 18.852], [0.109, 7.888, 16.958], [3.53, 4.3, 20.61], [3.572, 4.168, 18.522], [7.026, 3.874, 18.492], [1.779, 0.464, 21.092], [6.791, 8.05, 17.256], [5.28, 5.714, 21.095], [5.279, 9.594, 22.568], [8.779, 0.465, 21.094], [7.03, 4.299, 20.612], [3.572, 5.515, 16.939], [5.363, 6.475, 17.229], [1.778, 9.594, 22.566], [8.947, 8.213, 18.796], [8.838, 5.503, 18.965], [3.53, 9.548, 20.61], [0.03, 3.05, 22.195], [2.116, 7.119, 17.155], [1.779, 5.714, 21.095], [1.779, 7.154, 22.62], [5.334, 5.543, 18.996], [7.24, 3.384, 15.429], [5.415, 1.371, 17.601], [1.581, 3.06, 12.155], [4.799, 4.659, 13.651], [5.591, 3.082, 11.665], [0.092, 8.74, 14.894], [6.63, 6.112, 12.627], [7.25, 9.342, 18.802], [5.23, 0.094, 18.983], [8.674, 5.295, 14.308], [8.474, 1.91, 12.908], [1.6, 4.29, 14.512], [8.381, 8.114, 15.392], [0.591, 7.162, 11.699]]}, "structure_after_r2SCAN": {"cell_angstrom": [10.5, 10.5, 28.0], "elements": "O O Si O O O O O O O Si O O O Si Si O O Si Si O O Si Si O O Si O Si Si O Si Si Si Si Si O Si Si O Si O Si O O O O O Si O O O O O O Si O O O O O O O Si O O Si O O O O O Hf O O Hf O O O O O Hf Hf Hf O Hf O O O O Hf O O O Hf O O Hf Hf O O O O O O O Hf O O O Hf Hf Hf O O O O O O O O Hf O O O Hf Hf Hf O Hf O Hf O O Hf O O O O Hf Hf Hf O O Li Li O Li Li Y O Li O O Y O O Li", "tags": "01011101001011010000100101111100011100000000010100001111011111011111100021121221221111222221221111221121121221112112212122112112122221121122122111111111111111", "positions_angstrom": [[8.918, 8.432, 8.559], [2.909, 0.922, 12.196], [9.775, 1.052, 7.325], [7.035, 9.424, 10.109], [6.983, 3.8, 13.812], [5.21, 0.652, 11.09], [4.837, 8.443, 8.157], [6.264, 7.268, 15.047], [6.283, 1.078, 8.773], [0.777, 1.049, 6.738], [6.426, 5.973, 10.892], [5.702, 6.305, 5.728], [0.638, 0.146, 11.016], [5.147, 6.8, 10.21], [7.134, 6.383, 6.601], [2.855, 2.336, 13.068], [3.78, 4.45, 5.474], [2.109, 9.531, 5.613], [1.842, 8.138, 6.454], [5.511, 2.351, 8.127], [6.374, 9.664, 14.693], [2.535, 3.349, 7.427], [4.111, 5.93, 6.124], [9.412, 4.009, 10.546], [6.579, 3.515, 7.904], [9.432, 2.853, 14.881], [0.411, 1.409, 10.112], [6.209, 4.454, 10.63], [7.326, 8.548, 15.347], [8.234, 8.337, 10.022], [4.159, 5.885, 7.748], [8.142, 3.76, 7.626], [2.794, 3.078, 8.996], [1.676, 4.53, 11.316], [2.384, 6.003, 13.809], [10.315, 9.691, 12.011], [8.94, 2.442, 7.026], [2.239, 0.499, 6.311], [9.228, 8.556, 6.968], [8.087, 7.658, 6.199], [5.133, 6.892, 8.591], [8.111, 5.044, 6.601], [3.501, 2.99, 6.163], [4.367, 2.756, 9.196], [4.866, 2.257, 6.653], [10.036, 2.535, 10.9], [2.849, 6.98, 5.805], [8.552, 4.173, 11.895], [3.508, 9.333, 8.486], [3.264, 0.193, 7.592], [6.653, 6.576, 8.143], [2.259, 8.384, 8.023], [9.361, 8.694, 11.139], [0.868, 8.684, 12.67], [1.187, 6.825, 14.514], [3.865, 10.342, 11.475], [0.204, 7.961, 6.511], [2.549, 4.353, 9.97], [7.627, 1.339, 11.154], [7.768, 6.838, 10.401], [4.206, 9.179, 12.54], [2.399, 1.911, 14.586], [8.663, 4.085, 9.137], [6.611, 0.485, 10.277], [3.356, 9.697, 10.053], [0.189, 5.007, 10.735], [7.803, 5.01, 13.132], [1.803, 1.933, 9.518], [2.059, 5.855, 12.174], [9.102, 10.183, 6.716], [2.8, 1.732, 5.38], [9.939, 0.973, 8.945], [0.597, 8.797, 22.022], [4.615, 8.401, 17.402], [7.63, 2.637, 16.964], [7.596, 3.549, 22.024], [7.627, 5.611, 16.877], [2.35, 4.842, 22.396], [4.097, 2.074, 20.634], [2.592, 3.423, 17.967], [0.595, 10.048, 20.438], [4.097, 3.548, 22.022], [4.11, 10.211, 18.309], [0.565, 9.812, 18.338], [3.894, 6.554, 13.916], [10.631, 4.564, 15.003], [9.347, 2.403, 22.448], [4.097, 7.325, 20.636], [7.598, 7.324, 20.636], [9.345, 10.092, 22.396], [9.347, 6.212, 20.923], [9.454, 3.432, 18.515], [0.598, 7.326, 20.632], [2.346, 2.401, 22.446], [2.28, 1.78, 16.608], [5.653, 3.496, 18.263], [9.515, 0.765, 18.621], [11.134, 4.597, 18.306], [4.097, 8.798, 22.023], [5.846, 2.402, 22.448], [0.623, 0.456, 16.496], [9.649, 10.578, 13.201], [0.596, 2.075, 20.636], [4.076, 0.982, 16.758], [0.636, 3.215, 16.655], [5.847, 7.652, 22.448], [4.583, 8.446, 14.282], [7.596, 10.047, 20.44], [0.596, 4.799, 20.442], [4.184, 3.169, 12.835], [9.277, 7.27, 17.267], [9.497, 2.022, 17.044], [7.598, 8.797, 22.023], [2.25, 0.803, 18.672], [10.573, 5.653, 16.662], [5.843, 4.842, 22.397], [9.343, 4.844, 22.398], [2.944, 8.742, 15.386], [7.597, 2.075, 20.636], [2.419, 8.819, 18.544], [9.349, 7.651, 22.448], [5.847, 0.961, 20.923], [2.255, 6.001, 18.675], [0.667, 8.173, 16.869], [4.096, 4.798, 20.438], [4.072, 4.618, 18.388], [7.541, 4.272, 18.382], [2.346, 0.962, 20.921], [7.326, 8.395, 17.039], [5.846, 6.212, 20.924], [5.846, 10.092, 22.396], [9.345, 0.963, 20.923], [7.596, 4.797, 20.44], [4.105, 5.912, 16.779], [5.901, 6.853, 17.07], [2.345, 10.092, 22.394], [9.425, 8.666, 18.594], [9.411, 5.956, 18.831], [4.097, 10.046, 20.439], [0.597, 3.548, 22.024], [2.659, 7.514, 17.125], [2.346, 6.212, 20.924], [2.346, 7.652, 22.448], [5.881, 5.971, 18.847], [7.675, 3.768, 15.482], [5.878, 1.814, 17.411], [1.632, 3.205, 12.252], [5.156, 4.56, 13.509], [5.205, 3.018, 11.215], [0.625, 9.037, 14.784], [6.738, 6.112, 12.549], [7.778, 9.8, 18.632], [5.819, 0.537, 18.817], [9.085, 5.492, 14.008], [8.538, 2.0, 12.951], [2.07, 4.552, 14.483], [8.928, 8.336, 15.193], [0.461, 7.066, 11.828]]}, "run_times": ["melt and quench of 2 cells with the learned potential PET-MAD, 64 runs (158 atoms): 1,985 to 5,179 s each on 4 vCPUs (AMD EPYC, Intel Xeon).", "r²SCAN relaxation, 127 runs (158 atoms): 90 to 595 s each on 16 vCPUs (AMD EPYC, Intel Xeon).", "HSE06 single point, 4 runs (158 atoms): 403 to 1,016 s each on 16 vCPUs (AMD EPYC, Intel Xeon)."]}